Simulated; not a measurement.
{"formula": "Ba2HfSe3S", "space_group": "Immm", "property": "dielectric response", "method": {"name": "r²SCAN perturbation theory for the field, and r²SCAN+rVV10 finite displacements for the vibrations, at 0 K", "program": "dft"}, "notes": ["In our tests on crystals that have gaps under 1.5 eV and no Pb or Bi, the electronic permittivity was up to 40% off.", "The indices and the reflectance, at normal incidence, hold well below the gap and above the vibrations, and the polarisability is by Clausius and Mossotti's relation. A single permittivity is a mean over directions, and the single index and the reflectance follow from the mean electronic permittivity. The principal indices are listed lowest first, and the birefringence is their spread.", "Tensors have x along a and y in the plane of a and b, and a Born tensor is that of the atom at its site's listed position, with a row for each direction of the field. An element's sites are numbered in the structure's order.", "The listed frequencies are harmonic, at Γ and transverse, with each degenerate set given once. Stability away from Γ wasn't calculated.", "The values leave out spin–orbit coupling."], "caution": "Some of these results are doubtful; see the notes after them.", "values": {"static_permittivity": 30.0, "electronic_permittivity": 6.89, "ionic_permittivity": 23.1, "refractive_index": 2.62, "principal_refractive_indices": [2.539, 2.656, 2.677], "birefringence": 0.138, "reflectance_below_the_gap": 0.201, "electronic_polarisability_Å3_per_formula_unit": 32.8, "static_permittivity_tensor": [[37.2, 0, 0], [0, 35.5, 0], [0, 0, 17.2]], "electronic_permittivity_tensor": [[7.05, 0, 0], [0, 7.17, 0], [0, 0, 6.45]], "born_charges_e": [{"site": "Ba", "mean": 2.72, "tensor": [[2.59, 0, 0], [0, 2.62, 0], [0, 0, 2.95]]}, {"site": "Hf", "mean": 6.87, "tensor": [[7.87, 0, 0], [0, 7.57, 0], [0, 0, 5.18]]}, {"site": "Se1", "mean": -3.17, "tensor": [[-2.18, 0, 0], [0, -5.73, 0], [0, 0, -1.59]]}, {"site": "Se2", "mean": -2.86, "tensor": [[-2.22, 0, 0], [0, -2.4, 0], [0, 0, -3.96]]}, {"site": "S", "mean": -3.42, "tensor": [[-6.43, 0, 0], [0, -2.27, 0], [0, 0, -1.56]]}], "infrared_active_frequencies_cm-1": [50, 58, 62, 64, 92, 98, 101, 110, 131, 184, 253, 344], "permittivity_that_each_adds": [0.87, 2.32, 1.95, 6.32, 0.0, 1.98, 4.75, 0.8, 2.49, 0.28, 0.43, 0.89], "other_optical_frequencies_cm-1": [51, 64, 86, 87, 107, 192], "highest_polar_longitudinal_frequency_cm-1": 411}, "structure": {"cell": {"a": 4.93, "b": 5.135, "c": 16.386}, "sites": [["Ba", "4i", 0, 0, 0.3592], ["Hf", "2a", 0, 0, 0], ["Se", "2d", 0.5, 0, 0.5], ["Se", "4i", 0, 0, 0.1641], ["S", "2b", 0, 0.5, 0.5]], "relaxed_in": "r²SCAN+rVV10", "starting_structure": "a calculated one from the Alexandria database"}, "ground_state": {"method": "r²SCAN+rVV10", "program": "dft", "energy_above_hull_meV_per_atom": 24, "magnetic_order": "none"}, "notes_on_the_results": {"notes": ["The least direct gap is only 0.99 eV in r²SCAN+rVV10, whose gaps are usually too narrow, so the electronic permittivity and the figures that grow with it may be too large. In our tests r²SCAN's ε∞ was 7% above measurement in GaAs, but 29% in Cu₂O, whose band edge has d states.", "Of the 23.1 that the ions add to the mean permittivity, 6.32 comes from the vibration at 64 cm⁻¹ (kinetic energy 74% Se and 22% Hf), 4.75 from that at 101 cm⁻¹ (77% S and 17% Hf) and 2.49 from that at 131 cm⁻¹ (50% S, 27% Hf and 20% Se). The lowest vibration that adds 0.1 or more is at 50 cm⁻¹ (48% Hf, 26% Ba and 24% Se), and adds 0.87. The polar vibrations' mean frequency, weighted by what each adds and taken over inverse squares, is 76 cm⁻¹.", "The lowest optical vibration's kinetic energy is 48% Hf, 26% Ba and 24% Se, and the highest one's 92% S.", "The structure's symmetry forbids piezoelectricity.", "The remaining notes are on the crystal's structure and ground state.", "At its size, the gap in r²SCAN+rVV10 is typically 20 to 40% too narrow, by our tests, and can be under half the real one."], "on_the_method": {"known_error": "In our tests against measurements, in r²SCAN, electronic permittivities over 5, in transition metals' compounds, were typically 16% too high (12 crystals), and static ones from 20 to 40 were 16% off (20, mostly measured at room temperature)."}}, "run_times": {"this_property": ["r²SCAN+rVV10 finite-difference Γ-point phonons with their ground state (7 atoms, 144 k-points): 58 s on 16 vCPUs (AMD EPYC).", "r²SCAN DFPT permittivity and Born charges with their ground state (7 atoms, 144 k-points, 576-point k-mesh for the density and further k-points of its own for the field's response): 47 s on 16 vCPUs (AMD EPYC).", "Together these used 28 vCPU-minutes."]}}